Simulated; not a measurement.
{"formula": "LaCo3B", "space_group": "Imma", "property": "relaxed structure and formation energy", "method": {"name": "r²SCAN", "program": "dft", "known_error": "On magnetic metals in our tests, it missed measured formation enthalpies by 0.08 eV per atom and volumes by 2% on average. Its competing phases and elements may have used any of our builds. Put on one zero, their energies agreed within 0.13 meV per atom in nine of ten, but about one magnetic run in fifty ended in another state."}, "notes": ["A learned potential took the relaxation's first steps, and DFT finished it. No distortion of lower symmetry was looked for, except any that an order of spins or orbitals brings, so the crystal may be unstable against one.", "The hull is built from a list of measured and predicted phases of these elements, in the same method. Most of those were relaxed by a learned potential and then loosely by DFT, which in a few left the potential's cell as it was.", "In our tests the cohesive energies of 22 transition metals missed by 0.4 eV per atom on average, and a compound carries its elements' errors in proportion.", "The states at the Fermi level are averaged over about 0.1 eV.", "A label such as Co1 counts that element's sites, in the structure's order.", "The formation energy is relative to double hcp La, ferromagnetic fcc Co (lower in r²SCAN than its usual form) and α-rhombohedral B.", "r²SCAN puts the magnetic metals Cr, Fe and Co too low in energy beside many of their compounds, so one that has been made can seem unstable, most of all where that element is among its competing phases. In our tests, the formation energies of CoSb, Co₂P, Zr₂Co, HfCo₂, FeGe, FeSi and Cr₃Si lay about 0.1 to 0.2 eV per atom above measured ones, but those of Pt's alloys with Cr or Fe (CrPt₃, FePt, FePt₃ and Fe₃Pt) lay about as far below.", "r²SCAN can give a metal moments that are too large, or that the real one lacks, and can choose the wrong order."], "caution": "Some of these results are doubtful; see the notes after them.", "values": {"formation_energy_eV_per_atom": -0.118, "energy_above_hull_meV_per_atom": 116, "cohesive_energy_eV_per_atom": 4.98, "band_gap_eV": 0.0, "states_at_fermi_level_per_eV_per_atom": 0.61, "unenhanced_sommerfeld_coefficient_mJ_per_K2_per_mol_of_atoms": 1.45, "density_g_per_cm3": 7.38, "volume_Å3_per_atom": 14.7, "magnetic_order": "ferromagnetic", "kind_of_order_is_decided_in_this_method": false, "net_moment_μB_per_formula_unit": 3.65, "dimensions_of_bonding": 3, "is_polar": false, "nearest_neighbours_Å": {"Co–B": 2.06, "La–B": 2.88}, "neighbours": {"La": "2 B at 2.88 Å, 14 Co (12 at 3.06 to 3.24 and 2 at 3.67 Å) and 2 La at 3.53 Å [1 more B at 3.71 Å]", "Co1": "2 B at 2.06 Å (180° apart), 4 Co at 2.40 Å and 6 La (4 at 3.24 and 2 at 3.67 Å)", "Co2": "2 B at 2.07 Å (112° apart), 5 Co (1 at 2.30, 2 at 2.40 and 2 at 2.53 Å) and 4 La (2 at 3.06 and 2 at 3.23 Å)", "B": "6 Co (2 at 2.06 and 4 at 2.07 Å) and 2 La at 2.88 Å"}, "lowest_mixture_of_other_formulas": [{"formula": "LaCo2B2", "space_group": "I4/mmm", "share_of_atoms": 0.5, "formation_energy_eV_per_atom": -0.437, "structure_is_from": "the Materials Project"}, {"formula": "LaCo3", "space_group": "R-3m", "share_of_atoms": 0.36, "formation_energy_eV_per_atom": -0.036, "structure_is_from": "Alexandria"}, {"formula": "LaCo13", "space_group": "Fm-3c", "share_of_atoms": 0.14, "formation_energy_eV_per_atom": -0.012, "structure_is_from": "the Materials Project"}], "energy_above_that_mixture_meV_per_atom": 116}, "structure": {"cell": {"a": 5.057, "b": 7.7, "c": 7.552}, "sites": [["La", "4e", 0, 0.25, 0.4134], ["Co", "4a", 0, 0, 0], ["Co", "8g", 0.25, 0.6005, 0.25], ["B", "4e", 0, 0.25, 0.9043]], "relaxed_in": "r²SCAN", "before_relaxation": {"source": "a guess, made by putting other elements into another crystal's structure, and relaxing or resizing it with learned potentials", "space_group": "Imma", "cell": {"a": 4.896, "b": 7.548, "c": 7.988}, "sites": [["La", "4e", 0, 0.25, 0.4157], ["Co", "4a", 0, 0, 0], ["Co", "8g", 0.25, 0.5896, 0.25], ["B", "4e", 0, 0.25, 0.8953]]}}, "notes_on_the_results": {"notes": ["Learned potentials relaxed some other structures of this formula and put them higher, and DFT didn't calculate them, so one may still be lower.", "The magnetic order is undecided, since the lowest states are too close to rank with confidence."]}, "run_times": {"relaxation_and_ground_state": ["The learned potential PET-OMat, first guess at the structure, which DFT may not use (10 atoms): 12 s on 4 vCPUs (Intel Xeon).", "r²SCAN single point, 5 runs: from 15 s (10 atoms, 288 k-points, light settings) to 33 s (10 atoms, 288 k-points, spin-polarised, light settings) on 4 vCPUs (AMD EPYC), summing to 1.8 min.", "r²SCAN single point, 11 runs (spin-polarised): from 13 s (20 atoms, 144 k-points, light settings) to 42 s (20 atoms, 320 k-points) on 16 vCPUs, summing to 3.7 min.", "r²SCAN relaxation, 7 runs (spin-polarised): from 22 s (10 atoms, 288 k-points, 3 steps) to 84 s (20 atoms, 144 k-points, 11 steps) on 16 vCPUs (AMD EPYC), summing to 5.7 min.", "r²SCAN single point (20 atoms, 144 k-points, spin-polarised, light settings): 40 s on 16 vCPUs (Intel Xeon).", "r²SCAN single point with band energies (10 atoms, 640 k-points, bands at 224 k-points, spin-polarised): 30 s on 16 vCPUs (AMD EPYC).", "Together these used 2.9 vCPU-hours."]}}